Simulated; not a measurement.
{"formula": "Na2BiAsSe4", "space_group": "P2/m", "property": "spin–orbit splittings at the band edges", "method": {"name": "r²SCAN with spin–orbit coupling", "program": "dft", "known_error": "In our tests on 11 semiconductors with no atom heavier than tellurium, r²SCAN's split-off energies were typically 5% under the measured ones (in Carrier and Wei, arXiv:cond-mat/0403409), while its gaps are usually too narrow, and its spin splittings have had only one test against measurement (Sakano et al., arXiv:1205.3005)."}, "notes": ["The bands, and so the gap, were made self-consistent with spin–orbit coupling, with no atom moved.", "The crystal has an inversion, which with time reversal keeps every level twofold, so no band's spins are split.", "Coordinates of k are in the reciprocal axes of the conventional cell.", "The remaining notes are on the crystal's structure and ground state.", "With spin–orbit coupling a gap in r²SCAN+rVV10 is usually too narrow, so it needn't be nearer the real one than the gap without."], "caution": "The crystal's structure or ground state is in some doubt; see the notes after the results.", "values": {"r²SCAN_gap_without_the_coupling_eV": 0.98, "r²SCAN_gap_with_the_coupling_eV": 0.83, "valence_top_at": "near k = (0.49, 0.13, −0.01)", "conduction_bottom_at": "zone-boundary point k = (0, 0, 0.5)", "valence_spin_splitting_meV": 0, "valence_spin_splitting_coefficient_α_eV_Å": 0, "conduction_spin_splitting_meV": 0, "conduction_spin_splitting_coefficient_α_eV_Å": 0}, "structure": {"cell": {"a": 7.026, "b": 4.039, "c": 7.328, "beta": 108.53}, "sites": [["Na", "1a", 0, 0, 0], ["Na", "1e", 0.5, 0.5, 0], ["Bi", "1f", 0, 0.5, 0.5], ["As", "1g", 0.5, 0, 0.5], ["Se", "2m", 0.2641, 0, 0.7359], ["Se", "2n", 0.2759, 0.5, 0.2753]], "relaxed_in": "r²SCAN+rVV10", "starting_structure": "a calculated one from the Alexandria database"}, "ground_state": {"method": "r²SCAN+rVV10", "program": "dft", "energy_above_hull_meV_per_atom": 49, "magnetic_order": "none"}, "notes_on_the_results": {"notes": ["Without the coupling, neither edge is a threefold level that lies clear of the other bands, so no split-off energy is given.", "The remaining notes are on the crystal's structure and ground state.", "Spin–orbit coupling narrows the gap in r²SCAN+rVV10 little, if at all. In our tests on such compounds of Pb, Bi or Po, that gap was typically 20 to 30% narrower than HSE06's, which may itself be too wide."]}, "run_times": {"this_property": ["r²SCAN single point, 2 runs (8 atoms): 13 s (50 k-points) and 14 s (200 k-points) on 4 vCPUs (Intel Xeon).", "r²SCAN single point with band energies, 3 runs (8 atoms, 50 k-points): from 15 s (bands at 58 k-points) to 24 s (bands at 116 k-points) on 4 vCPUs (Intel Xeon), summing to 59 s.", "r²SCAN+SOC single point with band energies (8 atoms, 50 k-points, with a search for the band edges over many further k-points): 10 s on 16 vCPUs (Intel Xeon).", "Together these used 8.4 vCPU-minutes."]}}